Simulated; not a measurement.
{"material": "amorphous SiO₂/largely crystalline HfO₂ with an oxide layer of 75% Sr and 25% Mg", "family": "dipole layers between amorphous silica and largely crystalline hafnia", "design": {"dopant": "Mg", "codopant": "Sr", "share": 75}, "added_cations_1e14_per_cm2": {"Mg": 1.81, "Sr": 5.44}, "method": "Learned potentials made this structure. NEP89 quenched the two films, and PET-MAD relaxed them, and then, with every mass set to 25 u, melted the middle of the stack at 5000 K, held it at 3200 K for 4.5 ps, cooled it to 1400 K in 9 ps and then to 100 K, and relaxed it. r²SCAN at 500 eV (PAW, Γ point, dipole correction) then relaxed it for up to 12 steps, towards 0.12 eV/Å. Atoms tagged 0 stayed where the potentials put them, and those tagged 2 moved as one body. The undoped stacks' and crystalline oxides' values were calculated beforehand in the DFT code, with the same PAW files. A threshold shift is the vacuum step of a blank, which is the same stack with a layer of HfO₂, less this stack's.", "check_against_measurements": "This method missed its check: for six elements, differences between mean shifts were 0.32 V off, where 0.25 was allowed and predicting no change gives 0.44. That supports a large change's direction, and not its size. The other quantities are unchecked. Measured with Sr alone, in other stacks: the most negative of five caps of unknown dose (Kirsch et al., Applied Physics Letters, 2008), whose shifts were 0.25 to 0.6 V in size (Sivasubramani et al., VLSI Symposium 2007).", "limits": "There is no silicon channel, gate metal or fixed charge, and the layer was put at the interface by hand. The potentials have no explicit long-range electrostatics. PET-MAD's energies favour large dipoles more than r²SCAN's do, so it probably exaggerates differences between layers. The slab's free faces can set its gap. The melt's height is fixed by an assumed volume for each oxide, which the added thickness mostly repeats.", "note": "This is one small glass. Its step scatters from glass to glass by 0.6 to 1.2 V, depending on the layer, so only the mean of many is a prediction. A state's shares are as the DFT code divides it among the atoms, and another division would give other shares.", "zero_of_the_shifts": "The blank only adds HfO₂ to HfO₂, which should shift nothing, yet its vacuum step lies 0.26 ± 0.05 V from that of the stack with no layer, for an unknown cause. So the zero of these shifts is unsure by about that much, and those from the blank were mostly more negative than the measured ones.", "threshold_shift_of_all_cells_V": {"mean": -1.016, "standard_error": 0.078, "cells": 127, "mean_from_the_stack_with_no_layer": -0.744}, "r2SCAN": {"vacuum_step_hafnia_less_silica_eV": 0.324, "slab_gap_eV": 3.914, "highest_filled_state_shares": {"O": 0.95, "Si": 0.0, "Hf": 0.05, "Sr": 0.0, "Mg": 0.0}, "lowest_empty_state_shares": {"O": 0.73, "Si": 0.19, "Hf": 0.0, "Sr": 0.07, "Mg": 0.01}, "threshold_shift_V": -2.268, "largest_force_left_eV_per_angstrom": 0.089, "dopants": {"Mg": {"effective_coordination_number": 3.98, "oxygen_bond_angstrom": 1.969, "share_of_its_oxygens_on_Si": 0.75, "share_of_its_oxygens_on_Hf": 0.38}, "Sr": {"effective_coordination_number": 5.29, "oxygen_bond_angstrom": 2.525, "share_of_its_oxygens_on_Si": 0.74, "share_of_its_oxygens_on_Hf": 0.37}}, "Si_O_Si_bridges": 40, "oxygens_on_one_Si": 16, "O_O_bonds": 0}, "structure_from_the_learned_potentials": {"cell_angstrom": [10.5, 10.5, 29.0], "elements": "O O O O O Si Si O Si Si Si Si O O O O O O Si O O O Si O Si Si O Si Si O O O O O O Si O O O O Si O O O O Si Si Si O O O Si Si Si O O O O O O O Si O O O Si O O Si Si O O Hf Hf O Hf Hf O Hf O O O O O Hf O O O O Hf O O Hf Hf Hf Hf Hf O Hf O O Hf Hf O O O O O O O O Hf O O Hf O Hf O O O O O Hf O O Hf O O O O O Hf O O O O Hf O Hf O O O Hf O Sr Sr Sr Sr O Mg Mg O O Sr O O O O Sr O", "tags": "1110001010101101001111000100110001011100111010110101001111011100011100002121211222111211111221211111222121112222222222212111111221222111211212221111111111111111", "positions_angstrom": [[5.124, 0.932, 13.334], [1.599, 7.516, 10.116], [7.456, 9.463, 18.309], [3.056, 2.138, 5.379], [9.836, 2.84, 7.672], [6.588, 8.017, 8.629], [0.343, 9.915, 16.385], [6.633, 6.939, 7.425], [2.932, 8.233, 9.536], [5.746, 5.693, 6.937], [5.3, 3.529, 11.377], [9.728, 3.36, 6.118], [9.099, 9.936, 10.607], [9.34, 1.932, 11.638], [7.892, 8.933, 8.474], [9.924, 10.314, 13.081], [4.562, 0.267, 6.547], [6.863, 2.815, 7.612], [6.482, 6.216, 11.298], [10.138, 4.209, 10.688], [6.475, 3.088, 12.419], [6.404, 7.403, 10.116], [1.737, 2.535, 6.213], [1.404, 1.349, 7.289], [3.181, 6.99, 6.792], [0.212, 7.021, 9.464], [0.522, 5.616, 8.621], [4.098, 9.515, 7.413], [8.993, 0.4, 11.928], [1.9, 0.693, 13.823], [2.936, 9.624, 8.565], [5.341, 8.984, 8.302], [10.031, 4.957, 6.243], [7.446, 0.481, 12.436], [1.696, 6.51, 6.391], [0.139, 2.712, 11.092], [3.67, 8.345, 11.015], [3.9, 6.573, 18.068], [3.284, 7.019, 8.427], [5.412, 4.876, 8.298], [0.928, 9.96, 13.608], [0.586, 1.861, 9.748], [7.728, 5.226, 10.99], [1.871, 3.975, 6.981], [9.404, 0.17, 16.374], [6.883, 3.196, 6.017], [3.78, 4.342, 16.1], [9.272, 5.353, 11.483], [3.531, 8.483, 6.29], [9.46, 5.385, 13.053], [0.426, 2.668, 5.257], [2.894, 7.98, 12.625], [5.512, 3.273, 8.412], [0.095, 1.511, 8.245], [10.28, 8.36, 8.667], [5.22, 5.168, 11.131], [6.512, 6.93, 12.708], [9.752, 6.725, 10.698], [6.562, 4.777, 5.888], [1.316, 2.968, 12.103], [3.854, 3.185, 11.88], [9.229, 9.549, 9.036], [9.449, 0.382, 8.147], [4.343, 6.039, 6.212], [8.344, 2.953, 5.41], [6.537, 1.668, 13.275], [5.594, 2.81, 9.937], [2.452, 6.461, 12.798], [0.892, 5.282, 7.083], [4.426, 1.811, 6.17], [4.299, 2.592, 7.593], [5.72, 2.302, 5.322], [7.394, 1.755, 23.313], [0.381, 2.792, 19.667], [2.141, 0.612, 23.732], [0.348, 7.935, 19.546], [3.893, 1.762, 23.312], [5.618, 6.806, 19.919], [9.097, 0.223, 18.574], [2.138, 5.865, 23.74], [0.39, 3.015, 21.734], [9.141, 8.305, 23.682], [5.579, 4.169, 19.995], [5.869, 10.275, 16.33], [3.949, 2.761, 19.581], [5.645, 0.612, 23.736], [5.215, 5.172, 16.047], [2.1, 6.875, 19.832], [2.074, 9.378, 20.026], [7.41, 2.853, 19.582], [9.05, 1.671, 19.97], [0.388, 5.541, 21.926], [3.888, 7.015, 23.31], [2.244, 0.237, 18.528], [9.141, 9.673, 22.203], [5.669, 5.436, 18.3], [7.314, 7.931, 19.56], [2.222, 4.194, 19.997], [9.263, 5.334, 18.025], [9.062, 6.862, 19.486], [9.138, 5.863, 23.743], [0.39, 1.758, 23.313], [5.642, 9.676, 22.207], [5.692, 1.658, 19.789], [5.64, 5.868, 23.739], [9.283, 9.369, 20.1], [6.893, 6.901, 17.752], [2.255, 1.697, 19.952], [7.393, 0.29, 21.915], [5.64, 3.054, 23.687], [9.142, 3.05, 23.695], [2.14, 9.679, 22.204], [2.137, 8.306, 23.676], [0.39, 8.267, 21.723], [7.391, 7.012, 23.312], [0.39, 0.294, 21.917], [9.14, 4.422, 22.22], [7.4, 3.013, 21.734], [5.637, 8.308, 23.682], [0.412, 4.073, 18.094], [3.891, 8.267, 21.724], [1.775, 0.145, 16.525], [2.102, 5.437, 18.313], [0.508, 6.609, 17.895], [9.144, 5.468, 16.093], [5.68, 0.107, 18.363], [9.168, 4.158, 20.042], [7.395, 8.262, 21.726], [3.89, 5.54, 21.927], [3.919, 9.268, 18.072], [3.894, 0.293, 21.92], [5.641, 4.428, 22.218], [2.142, 3.053, 23.687], [7.405, 4.256, 18.092], [0.41, 1.208, 18.412], [0.551, 9.048, 14.993], [0.389, 7.014, 23.309], [0.238, 9.194, 17.882], [3.893, 7.95, 19.635], [9.139, 0.607, 23.733], [5.584, 9.367, 20.059], [7.393, 5.539, 21.926], [2.138, 4.426, 22.216], [3.892, 3.015, 21.73], [2.441, 4.941, 11.049], [5.709, 9.22, 12.239], [0.557, 6.242, 14.809], [3.851, 0.716, 15.437], [2.464, 5.318, 16.171], [7.544, 0.81, 16.04], [2.763, 2.376, 13.243], [3.575, 3.139, 15.05], [1.538, 8.885, 12.572], [7.471, 4.734, 14.575], [3.942, 8.522, 13.726], [3.86, 3.958, 17.802], [7.463, 1.452, 17.95], [7.29, 2.09, 14.624], [4.926, 7.844, 16.077], [3.92, 1.308, 18.028]]}, "structure_after_r2SCAN": {"cell_angstrom": [10.5, 10.5, 29.0], "elements": "O O O O O Si Si O Si Si Si Si O O O O O O Si O O O Si O Si Si O Si Si O O O O O O Si O O O O Si O O O O Si Si Si O O O Si Si Si O O O O O O O Si O O O Si O O Si Si O O Hf Hf O Hf Hf O Hf O O O O O Hf O O O O Hf O O Hf Hf Hf Hf Hf O Hf O O Hf Hf O O O O O O O O Hf O O Hf O Hf O O O O O Hf O O Hf O O O O O Hf O O O O Hf O Hf O O O Hf O Sr Sr Sr Sr O Mg Mg O O Sr O O O O Sr O", "tags": "1110001010101101001111000100110001011100111010110101001111011100011100002121211222111211111221211111222121112222222222212111111221222111211212221111111111111111", "positions_angstrom": [[5.064, 0.789, 13.081], [1.56, 7.53, 10.061], [7.503, 9.039, 18.0], [3.056, 2.138, 5.379], [9.836, 2.84, 7.672], [6.588, 8.017, 8.629], [0.369, 9.538, 16.134], [6.633, 6.939, 7.425], [2.911, 8.223, 9.514], [5.746, 5.693, 6.937], [5.226, 3.471, 11.346], [9.728, 3.36, 6.118], [9.182, 9.873, 10.549], [9.312, 1.871, 11.595], [7.892, 8.933, 8.474], [9.845, 10.192, 13.009], [4.562, 0.267, 6.547], [6.863, 2.815, 7.612], [6.426, 6.146, 11.256], [10.043, 4.148, 10.558], [6.395, 3.014, 12.381], [6.371, 7.368, 10.095], [1.737, 2.535, 6.213], [1.404, 1.349, 7.289], [3.181, 6.99, 6.792], [0.182, 7.026, 9.425], [0.522, 5.616, 8.621], [4.098, 9.515, 7.413], [8.97, 0.332, 11.848], [1.813, 0.551, 13.649], [2.936, 9.624, 8.565], [5.341, 8.984, 8.302], [10.031, 4.957, 6.243], [7.394, 0.393, 12.229], [1.696, 6.51, 6.391], [0.082, 2.699, 11.062], [3.685, 8.242, 10.956], [3.949, 6.155, 17.795], [3.284, 7.019, 8.427], [5.412, 4.876, 8.298], [0.875, 9.798, 13.423], [0.601, 1.845, 9.741], [7.661, 5.176, 10.866], [1.871, 3.975, 6.981], [9.448, -0.182, 16.104], [6.883, 3.196, 6.017], [3.829, 3.974, 15.852], [9.203, 5.3, 11.368], [3.531, 8.483, 6.29], [9.397, 5.28, 12.927], [0.426, 2.668, 5.257], [2.845, 7.909, 12.512], [5.512, 3.273, 8.412], [0.095, 1.511, 8.245], [10.273, 8.331, 8.565], [5.151, 5.111, 11.112], [6.474, 6.839, 12.672], [9.685, 6.696, 10.615], [6.562, 4.777, 5.888], [1.221, 3.014, 12.097], [3.761, 3.09, 11.744], [9.252, 9.523, 8.984], [9.449, 0.382, 8.147], [4.343, 6.039, 6.212], [8.344, 2.953, 5.41], [6.472, 1.525, 13.117], [5.595, 2.783, 9.913], [2.396, 6.396, 12.694], [0.892, 5.282, 7.083], [4.426, 1.811, 6.17], [4.299, 2.592, 7.593], [5.72, 2.302, 5.322], [7.455, 1.291, 23.015], [0.449, 2.324, 19.38], [2.202, 0.148, 23.434], [0.396, 7.494, 19.26], [3.954, 1.298, 23.014], [5.683, 6.359, 19.645], [9.135, -0.21, 18.299], [2.199, 5.401, 23.442], [0.452, 2.551, 21.436], [9.202, 7.841, 23.383], [5.634, 3.718, 19.704], [5.93, 9.893, 16.007], [4.009, 2.322, 19.296], [5.707, 0.147, 23.437], [5.249, 4.81, 15.766], [2.149, 6.424, 19.56], [2.128, 8.918, 19.713], [7.455, 2.417, 19.294], [9.101, 1.229, 19.685], [0.45, 5.076, 21.627], [3.95, 6.551, 23.012], [2.33, -0.2, 18.248], [9.203, 9.209, 21.905], [5.72, 5.022, 18.037], [7.363, 7.509, 19.26], [2.298, 3.733, 19.707], [9.34, 4.872, 17.807], [9.102, 6.421, 19.202], [9.2, 5.399, 23.445], [0.451, 1.294, 23.015], [5.704, 9.212, 21.909], [5.746, 1.2, 19.506], [5.702, 5.403, 23.441], [9.333, 8.917, 19.797], [6.911, 6.504, 17.447], [2.327, 1.236, 19.672], [7.455, -0.174, 21.617], [5.702, 2.589, 23.389], [9.203, 2.586, 23.397], [2.201, 9.215, 21.906], [2.199, 7.842, 23.378], [0.451, 7.802, 21.425], [7.453, 6.548, 23.014], [0.451, -0.171, 21.619], [9.202, 3.958, 21.922], [7.462, 2.549, 21.436], [5.698, 7.844, 23.384], [0.496, 3.615, 17.819], [3.953, 7.803, 21.426], [1.825, -0.288, 16.267], [2.156, 5.002, 18.056], [0.563, 6.166, 17.621], [9.223, 5.021, 15.883], [5.734, -0.316, 18.072], [9.23, 3.703, 19.734], [7.457, 7.798, 21.427], [3.951, 5.075, 21.629], [3.992, 8.85, 17.776], [3.956, -0.171, 21.621], [5.702, 3.963, 21.919], [2.204, 2.589, 23.389], [7.449, 3.844, 17.808], [0.474, 0.734, 18.151], [0.558, 8.739, 14.699], [0.45, 6.55, 23.011], [0.228, 8.729, 17.561], [3.943, 7.512, 19.347], [9.201, 0.142, 23.435], [5.642, 8.92, 19.75], [7.454, 5.075, 21.628], [2.199, 3.962, 21.918], [3.954, 2.551, 21.432], [2.391, 4.889, 10.957], [5.703, 9.092, 12.184], [0.565, 5.939, 14.695], [3.864, 0.342, 15.17], [2.502, 4.925, 15.913], [7.593, 0.452, 15.777], [2.694, 2.224, 13.115], [3.628, 2.778, 14.814], [1.523, 8.843, 12.296], [7.484, 4.415, 14.498], [3.867, 8.457, 13.626], [3.933, 3.557, 17.52], [7.507, 1.037, 17.675], [7.255, 1.83, 14.47], [5.013, 7.461, 15.812], [3.981, 0.899, 17.724]]}, "run_times": ["melt and quench of 2 cells with the learned potential PET-MAD, 64 runs (160 atoms): 2,063 to 6,401 s each on 4 vCPUs (AMD EPYC, Intel Xeon).", "r²SCAN relaxation, 127 runs (160 atoms): 87 to 799 s each on 16 vCPUs (AMD EPYC, Intel Xeon).", "HSE06 single point, 4 runs (160 atoms): 402 to 529 s each on 16 vCPUs (AMD EPYC)."]}